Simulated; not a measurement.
{"formula": "ScSnMoO6", "space_group": "P4_2nm", "property": "piezoelectric response", "method": {"name": "PBEsol+U (U = 4.38 eV on Mo), from the Berry phases and stresses of strained cells, the Born charges and the vibrations at Γ, at 0 K, in its magnetic order", "program": "dft", "known_error": "In our tests of r²SCAN on three crystals like wurtzite, d₃₃ was 2 to 20% from the measured one, and a soft crystal's coefficients, or those whose electrons' and atoms' parts largely cancel, can be much further off; none of those tests was in PBEsol+U."}, "notes": ["The coefficients are the independent ones of one domain, in Voigt's notation, with x along a and y in the plane of a and b. e is for a held strain, and d for a free crystal.", "The values leave out spin–orbit coupling.", "The remaining notes are on the crystal's structure and ground state.", "The gap in r²SCAN+U may be too narrow, but a U on Mo or W can also open a gap in a crystal that is really a metal.", "r²SCAN+U can choose the wrong magnetic order, or give one to a crystal that really has none.", "A U can give moments to a compound with one d electron that really has none, as it does the metal SrVO₃, and VO₂, whose ions really pair."], "caution": "Some of these results are doubtful; see the notes after them.", "values": {"largest_longitudinal_e_C_per_m2": 0.7, "largest_longitudinal_d_pC_per_N": 2.1, "largest_shear_d_pC_per_N": 2.3, "size_of_hydrostatic_d_pC_per_N": 1.5, "largest_longitudinal_g_mV_m_per_N": 10.6, "largest_thickness_coupling_k2_percent": 0.7, "largest_shear_thickness_coupling_k2_percent": 0.2, "largest_clamped_film_e31f_C_per_m2": 0.41, "largest_harvesting_figure_GPa": 0.6, "e_C_per_m2": {"e15": 0.18, "e31": -0.18, "e33": -0.7}, "d_pC_per_N": {"d15": 1.8, "d31": 0.3, "d33": -2.1}, "elastic_constants_GPa": {"C11": 259, "C12": 178, "C13": 152, "C33": 379, "C44": 95.5, "C66": 189}}, "structure": {"cell": {"a": 4.71, "c": 9.556}, "sites": [["Sc", "2a", 0, 0, 0], ["Sn", "2a", 0, 0, 0.3368], ["Mo", "2a", 0, 0, 0.6691], ["O", "4c", 0.1894, 0.1894, 0.5093], ["O", "4c", 0.1943, 0.1943, 0.8312], ["O", "4c", 0.2106, 0.2106, 0.1744]], "relaxed_in": "r²SCAN+U (U = 2.7 eV on Mo)", "starting_structure": "a calculated one from the Alexandria database"}, "ground_state": {"method": "r²SCAN+U", "program": "dft", "energy_above_hull_meV_per_atom": 28, "magnetic_order": "antiferromagnetic"}, "notes_on_the_results": {"notes": ["Perturbation theory here doesn't take r²SCAN+U with spin, so the crystal was relaxed again in PBEsol+U, with a U of 4.38 eV on Mo. These results are for that crystal, and the structure that is given is the one from which it began. The new cell is 0.3% smaller, and its gap on the k-mesh is 2.05 eV. Part of any difference from a crystal whose values are in another functional is then the functional's.", "The longitudinal e is largest in size along c, at −0.70 C/m². Of that, 0.00 comes from the electrons with the atoms held, and −0.70 from the atoms' shifts, to which the vibration at 364 cm⁻¹ (56% O and 39% Mo, by kinetic energy) gives −0.47.", "A plate's most nearly longitudinal thickness vibration has a coupling k² of up to 0.7%, with the plate's normal along c. Along it, the static permittivity with the cell held is 22.2, and the stiffness against stretching is 379 GPa. A shear thickness vibration's k² is up to 0.2%, with the normal along (x, y, z) = (0.50, 0.00, 0.86).", "In a film that its substrate holds in the plane, the transverse coefficient e₃₁,f, which is the charge on its faces for a stretch in the plane, is up to 0.41 C/m² in size, with the film's normal along any direction 58° from c. The harvesting figure e₃₁,f²/ε is up to 0.6 GPa, with the normal along (x, y, z) = (0.58, 0.58, 0.57), where the film's relative permittivity is 33.3.", "In size, the largest longitudinal d is 2.1 pC/N, along c. The largest voltage coefficient g of a plate with electrodes on its faces, which is d over the free crystal's permittivity, both along its normal, is 10.6 mV m/N, along c. The largest shear coefficient of any cut is 2.3 pC/N in size, with the field along any direction 31° from c, and the shear in a plane that contains the field. The hydrostatic coefficient, which is the polarisation that an equal pressure on all sides gives, is 1.5 pC/N in size. For a field along the polar axis, in whichever sense gives the larger result, the least of the three principal strain coefficients is −0.3 pC/N. That is no further from zero than its error of 0.8 pC/N, so its sign isn't settled."]}, "run_times": {"this_property": ["PBEsol+U single point, 5 runs (18 atoms, spin-polarised): from 11 s (32 k-points, light settings) to 1.8 min (192 k-points) on 4 vCPUs, summing to 4.1 min.", "PBEsol+U search for the lowest filling of the orbitals, 2 runs (18 atoms, 18 k-points, spin-polarised, light settings): 11 to 74 s each on 4 vCPUs (Intel Xeon).", "PBEsol+U relaxation (18 atoms, 75 k-points, spin-polarised, 5 steps): 63 s on 16 vCPUs (AMD EPYC).", "PBEsol+U single point with band energies, 2 runs (18 atoms, 192 k-points, spin-polarised): 52 s (bands at 30 k-points) and 60 s (bands at 87 k-points) on 16 vCPUs (AMD EPYC).", "PBEsol+U DFPT Γ-point phonons, permittivity and Born charges with their ground state (18 atoms, 64 k-points, 64-point k-mesh for the field's response in a reduced basis, spin-polarised): 21 min on 16 vCPUs (AMD EPYC).", "PBEsol+U single point with Berry-phase polarisation, 3 runs (18 atoms, 108 k-points, spin-polarised): 2.6 to 3.1 min each on 4 vCPUs (AMD EPYC), summing to 8.5 min.", "PBEsol+U single point with Berry-phase polarisation, 2 runs (18 atoms, 108 k-points, spin-polarised): 50 to 99 s each on 16 vCPUs (AMD EPYC).", "Together these used 8.1 vCPU-hours."]}}